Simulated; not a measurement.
{"formula": "Co3Sb4O6F6", "space_group": "R3", "property": "Raman spectrum", "method": {"name": "harmonic modes at Γ, from force constants by displacements in r²SCAN+U, and Born charges and Raman tensors by perturbation theory in PBEsol, with Placzek's formula for a powder's areas at 532 nm and 300 K, off resonance", "program": "The DFT code, with our own scripts for the modes, their symmetries and their areas", "known_error": "In our tests on 11 magnets with a gap, ten of them with a U, half of 62 measured Raman lines were met within 1.2%, and nine in ten within 3.8%."}, "notes": ["Strongest means of largest area. Widths aren't calculated, and a narrow line may stand taller.", "At third order the DFT code takes a magnet only in a GGA without a U, whose gap is usually far too narrow, and the response may then be several times too large. So the lines' areas, the permittivity and any longitudinal frequency are unsettled, and nothing that rests on them counts as a value.", "Only a few kinds of bond are examined in naming a mode's motion, so it may also stretch others.", "Scattering by magnons is left out.", "The values leave out spin–orbit coupling.", "The remaining notes are on the crystal's structure and ground state.", "In our tests on oxides, the gap in r²SCAN with a U missed measured ones by 0.5 eV on average, and was about as often too wide as too narrow.", "r²SCAN+U can choose the wrong magnetic order, or give one to a crystal that really has none.", "With a U, an order of the d orbitals can distort a crystal far more than it really does."], "caution": "Some of these results are doubtful; see the notes after them.", "structure": {"cell": {"a": 11.527, "c": 7.123}, "sites": [["Co", "9b", 0.0004, 0.5031, 0], ["Sb", "3a", 0, 0, 0.3226], ["Sb", "9b", 0.0954, 0.2143, 0.8965], ["O", "9b", 0.0667, 0.1656, 0.1686], ["O", "9b", 0.1666, 0.0928, 0.8364], ["F", "9b", 0.0161, 0.2552, 0.533], ["F", "9b", 0.0934, 0.6853, 0.1306]], "relaxed_in": "r²SCAN+U (U = 2.3 eV on Co)", "starting_structure": "a measured one from the Crystallography Open Database"}, "values": {"lines_allowed_by_symmetry": 36, "strongest_line_cm-1": null, "strongest_line_percent_of_area": null, "strongest_line_efficiency_1e-9_per_cm_per_sr": null, "total_efficiency_1e-9_per_cm_per_sr": null, "lines": [{"frequency_cm-1": 30, "symmetry": "E", "area_percent_of_strongest": null, "kinetic_energy_and_motion": "F 50%, Sb 37%"}, {"frequency_cm-1": 63, "symmetry": "A", "area_percent_of_strongest": null, "kinetic_energy_and_motion": "Sb 67%, F 20%"}, {"frequency_cm-1": 102, "symmetry": "E", "area_percent_of_strongest": null, "kinetic_energy_and_motion": "F 40%, Sb 34%, Co 25%"}, {"frequency_cm-1": 105, "symmetry": "E", "area_percent_of_strongest": null, "kinetic_energy_and_motion": "Sb 50%, F 43%"}, {"frequency_cm-1": 109, "symmetry": "A", "area_percent_of_strongest": null, "kinetic_energy_and_motion": "F 46%, Sb 31%, Co 21%"}, {"frequency_cm-1": 124, "symmetry": "A", "area_percent_of_strongest": null, "kinetic_energy_and_motion": "F 72%, Sb 20%"}, {"frequency_cm-1": 136, "symmetry": "A", "area_percent_of_strongest": null, "kinetic_energy_and_motion": "F 67%, Co 18%"}, {"frequency_cm-1": 143, "symmetry": "E", "area_percent_of_strongest": null, "kinetic_energy_and_motion": "F 53%, Co 30%"}, {"frequency_cm-1": 156, "symmetry": "A", "area_percent_of_strongest": null, "kinetic_energy_and_motion": "Sb 38%, F 29%, Co 29%"}, {"frequency_cm-1": 158, "symmetry": "E", "area_percent_of_strongest": null, "kinetic_energy_and_motion": "F 49%, Sb 25%, Co 22%"}, {"frequency_cm-1": 166, "symmetry": "E", "area_percent_of_strongest": null, "kinetic_energy_and_motion": "F 55%, Sb 22%, Co 20%"}, {"frequency_cm-1": 171, "symmetry": "A", "area_percent_of_strongest": null, "kinetic_energy_and_motion": "F 68%, Co 24%"}, {"frequency_cm-1": 176, "symmetry": "A", "area_percent_of_strongest": null, "kinetic_energy_and_motion": "F 71%"}, {"frequency_cm-1": 179, "symmetry": "E", "area_percent_of_strongest": null, "kinetic_energy_and_motion": "Sb 53%, F 33%"}, {"frequency_cm-1": 186, "symmetry": "E", "area_percent_of_strongest": null, "kinetic_energy_and_motion": "F 45%, Sb 40%"}, {"frequency_cm-1": 198, "symmetry": "E", "area_percent_of_strongest": null, "kinetic_energy_and_motion": "O 72%"}, {"frequency_cm-1": 198, "symmetry": "A", "area_percent_of_strongest": null, "kinetic_energy_and_motion": "O 63%, Co 20%"}, {"frequency_cm-1": 248, "symmetry": "A", "area_percent_of_strongest": null, "kinetic_energy_and_motion": "Sb 57%, Co 29%"}, {"frequency_cm-1": 251, "symmetry": "A", "area_percent_of_strongest": null, "kinetic_energy_and_motion": "Sb 49%, Co 26%, O 21%"}, {"frequency_cm-1": 257, "symmetry": "E", "area_percent_of_strongest": null, "kinetic_energy_and_motion": "Co 59%, O 23%"}, {"frequency_cm-1": 270, "symmetry": "A", "area_percent_of_strongest": null, "kinetic_energy_and_motion": "Co 50%, O 28%, F 20%"}, {"frequency_cm-1": 271, "symmetry": "E", "area_percent_of_strongest": null, "kinetic_energy_and_motion": "Co 70%, O 15%"}, {"frequency_cm-1": 292, "symmetry": "A", "area_percent_of_strongest": null, "kinetic_energy_and_motion": "F 46%, Sb 22%, Co 22%; stretches Co–F"}, {"frequency_cm-1": 301, "symmetry": "E", "area_percent_of_strongest": null, "kinetic_energy_and_motion": "O 54%, Sb 30%"}, {"frequency_cm-1": 307, "symmetry": "A", "area_percent_of_strongest": null, "kinetic_energy_and_motion": "F 47%, O 39%; stretches Co–F"}, {"frequency_cm-1": 335, "symmetry": "E", "area_percent_of_strongest": null, "kinetic_energy_and_motion": "F 64%, O 32%; stretches Co–F"}, {"frequency_cm-1": 391, "symmetry": "E", "area_percent_of_strongest": null, "kinetic_energy_and_motion": "F 74%; stretches Co–F"}, {"frequency_cm-1": 395, "symmetry": "A", "area_percent_of_strongest": null, "kinetic_energy_and_motion": "F 83%, Co 15%; stretches Co–F"}, {"frequency_cm-1": 480, "symmetry": "A", "area_percent_of_strongest": null, "kinetic_energy_and_motion": "O 91%"}, {"frequency_cm-1": 482, "symmetry": "E", "area_percent_of_strongest": null, "kinetic_energy_and_motion": "O 88%"}, {"frequency_cm-1": 506, "symmetry": "E", "area_percent_of_strongest": null, "kinetic_energy_and_motion": "O 55%, F 41%; stretches Co–F"}, {"frequency_cm-1": 551, "symmetry": "A", "area_percent_of_strongest": null, "kinetic_energy_and_motion": "O 99%"}, {"frequency_cm-1": 577, "symmetry": "A", "area_percent_of_strongest": null, "kinetic_energy_and_motion": "O 95%; stretches Sb–O"}, {"frequency_cm-1": 582, "symmetry": "E", "area_percent_of_strongest": null, "kinetic_energy_and_motion": "O 94%; stretches Sb–O"}, {"frequency_cm-1": 712, "symmetry": "E", "area_percent_of_strongest": null, "kinetic_energy_and_motion": "O 93%; stretches Sb–O"}, {"frequency_cm-1": 716, "symmetry": "A", "area_percent_of_strongest": null, "kinetic_energy_and_motion": "O 93%; stretches Sb–O"}], "optical_modes_by_where_symmetry_allows_them": {"Raman and infrared": "18A + 18E"}, "mean_electronic_permittivity_in_PBEsol": null}, "ground_state": {"method": "r²SCAN+U", "program": "dft", "energy_above_hull_meV_per_atom": 0, "magnetic_order": "antiferromagnetic"}, "notes_on_the_results": {"notes": ["Those differ slightly, which adds to the error of any difference between the runs, and can by itself fail a check.", "Its lines under 50 cm⁻¹ aren't counted among the strongest, in the shares or in the efficiencies. They lie close to the laser's own line, and their areas go nearly as the inverse square of an unsure frequency. As calculated, and in percent of the strongest line above 50 cm⁻¹, the area is 31 at 30 cm⁻¹.", "By the unsettled areas, the line of largest area above 50 cm⁻¹, at 551 cm⁻¹ and of symmetry A, has an efficiency of 1973 × 10⁻⁹ per cm and steradian, and 41% of the area of all the transverse lines above 50 cm⁻¹. Together, they have 4785 × 10⁻⁹ per cm and steradian.", "In the vibration at 551 cm⁻¹, with the largest move of an atom taken as 0.1 Å, the first-order changes of length include 0.00 to +0.07 Å for Sb–O (1.99 to 2.00 Å long) and −0.10 to −0.09 Å for Co–O (2.05 to 2.06 Å long).", "For the three strongest lines above 50 cm⁻¹ by the unsettled areas, the sites with at least 15% of the kinetic energy are: O2 (51%) and O1 (49%) in the A line at 551 cm⁻¹; Sb2 (50%) and Co (29%) in the A line at 248 cm⁻¹; Sb2 (31%), Co (26%), Sb1 (18%) and O1 (18%) in the A line at 251 cm⁻¹. An element's sites are numbered in the structure's order.", "With a least direct gap of only 0.43 eV in PBEsol, the Raman strengths are rough, and in our test a gap of 1.2 eV gave ZnO the wrong strongest line. They grow fast as a gap narrows, so any error in the gap shows in them, and a laser of 2.33 eV that is near the real gap, or above it, gives other strengths, by resonance.", "Polar modes are given at their transverse frequencies, with only the Raman area that is scattered within about 15 cm⁻¹ of those. Their longitudinal and oblique waves scatter at other frequencies, up to 752 cm⁻¹, and are left out of the lines, the total and the shares.", "A separate calculation of its harmonic spectrum, by frozen waves, found no imaginary mode at its own wavevectors.", "The remaining notes are on the crystal's structure and ground state.", "The crystal's relaxation began in space group I-43m with 19 atoms in the primitive cell, and didn't keep that symmetry."]}, "run_times": {"this_property": ["r²SCAN+U finite-difference Γ-point phonons with their ground state (38 atoms, 32 k-points, spin-polarised): 3.4 h on 16 vCPUs (AMD EPYC).", "PBEsol single point (38 atoms, 3×3×3 k-mesh, spin-polarised): 52 s on 4 vCPUs (AMD EPYC).", "PBEsol DFPT Raman tensors and χ⁽²⁾ with their ground state, 2 runs (38 atoms, 4×4×4 k-mesh for the field's response in a reduced basis, spin-polarised): 48 min (3×3×3 k-mesh) and 54 min (4×4×4 k-mesh) on 32 vCPUs (AMD EPYC).", "PBEsol DFPT Raman tensors and χ⁽²⁾ with their ground state, with its SCF unconverged (38 atoms, 4×4×4 k-mesh, spin-polarised): 3.6 min on 32 vCPUs (AMD EPYC).", "PBEsol single point, 2 runs (38 atoms, spin-polarised): 42 s (32 k-points) and 72 s (81 k-points) on 16 vCPUs (AMD EPYC).", "PBEsol single point (38 atoms, 3×3×3 k-mesh, spin-polarised): 2.4 min on 4 vCPUs (AMD EPYC).", "PBEsol DFPT permittivity and Born charges with their ground state (38 atoms, 32 k-points, 32-point k-mesh for the field's response in a reduced basis, spin-polarised): 8.1 min on 32 vCPUs (AMD EPYC).", "PBEsol single point with band energies, 2 runs (38 atoms, 81 k-points, spin-polarised): 95 s (bands at 7 k-points) and 2.0 min (bands at 47 k-points) on 16 vCPUs (AMD EPYC).", "Together these used 117 vCPU-hours."]}}